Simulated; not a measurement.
{"formula": "IrPt3", "space_group": "R-3m", "property": "Mössbauer parameters", "of": {"nucleus": "193Ir"}, "method": {"name": "r²SCAN", "program": "dft", "known_error": "These runs use's own PAW data, which differ from the ground state's."}, "notes": ["Spin–orbit coupling is left out, which can move the gradients at and beside Ir and Pt. In our tests it moved some heavy elements' by next to nothing, and Bi's in Bi₂Se₃ by over half."], "caution": "The crystal's structure or ground state is in some doubt; see the notes after the results.", "structure": {"cell": {"a": 2.777, "c": 26.973}, "sites": [["Ir", "3a", 0, 0, 0], ["Pt", "3b", 0, 0, 0.5], ["Pt", "6c", 0, 0, 0.2519]], "relaxed_in": "r²SCAN", "starting_structure": "a calculated one from the Alexandria database"}, "values": {"sites": {"Ir": {"isomer_shift_mm_per_s": -0.34, "quadrupole_splitting_mm_per_s": 0.27, "Vzz_1e21_V_per_m2": 1.73, "asymmetry": 0, "Vzz_axis": "along c"}}}, "ground_state": {"method": "r²SCAN", "program": "dft", "energy_above_hull_meV_per_atom": 40, "magnetic_order": "none"}, "notes_on_the_results": {"notes": ["The parameters are for atoms at rest. Velocities are for the γ ray of 73 keV. The splitting has the sign of eQVzz, for the ground level's tabulated quadrupole moment Q of +751 mb (Stone, IAEA, INDC(NDS)-0833, 2021).", "By Löwdin's projections in the DFT code, Ir's d orbitals hold 7.87 electrons, and dxy + dx²−y² − (dxz + dyz)/2 − dz² is +0.04, with z along the axis of Vzz. These counts move charge from anions to cations, so they compare only between sites with like neighbours, and to about 0.03 electron. A positive imbalance makes Vzz more positive, but uneven p orbitals, which aren't counted, often outweigh it.", "The isomer shift is against Ir metal, from the density at the nucleus by a straight line that is fitted to the measured shifts of 7 sites. So few sites make the known error itself unsure, and five of them are complex ions, which we calculated in salts of our own choice.", "The remaining notes are on the crystal's structure and ground state.", "Another structure of this formula, one from Alexandria in space group P4/nmm, lies 29 meV per atom below the crystal."]}, "run_times": {"this_property": ["r²SCAN single point with electric field gradients (4 atoms, 16,000 k-points): 62 s on 4 vCPUs (Intel Xeon).", "r²SCAN single point with electric field gradients on a coarser k-mesh as a check (4 atoms, 6,912 k-points): 80 s on 4 vCPUs (Intel Xeon).", "r²SCAN single point (4 atoms, 3,456 k-points): 27 s on 4 vCPUs (AMD EPYC).", "Together these used 11 vCPU-minutes."]}}